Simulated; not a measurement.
{"material": "amorphous P₀.₈Hf₀.₂O₁.₇₅N₀.₄₄ on 3C-SiC", "family": "amorphous insulators on silicon, germanium and other cubic channels", "design": {"channel": "3C-SiC", "host": "P", "guest": "Hf", "share": 0.2, "nitrogen": 0.2}, "what": "one periodic stack of amorphous P₀.₈Hf₀.₂O₁.₇₅N₀.₄₄ and 3C-SiC(001), with two interfaces", "formula": "Hf6C60N16O68P24Si70", "method": "A stack is periodic, with two abrupt interfaces on 3C-SiC(001), and has no native oxide, interlayer, hydrogen or fixed charge. Both of the channel's faces end in Si. The insulator has just enough extra anions to take the electrons of the faces' cut bonds. The insulator was melted and quenched between the faces by the learned potential PET-MAD, with every mass set to 25 u, under restraints that keep the channel whole, its back bonds free of anions, the anions apart and the film unpolarised. Then r²SCAN relaxed it for up to about eight steps at one k-point, with the channel's inner planes held, and lined up the two sides by the potentials at their atoms. The insulator's edges are medians over 4 cells of the glass alone, which PET-MAD quenched and r²SCAN relaxed. They are from PBE0 with 1/ε∞ of exact exchange, in one snapshot of PET-MAD's zero-point and 300 K vibrations. The channel's edges are HSE06's at r²SCAN's lattice, with the valence edge raised as spin–orbit coupling raises r²SCAN's. The code is our DFT code, but for the channel's lattice and spin–orbit shift and the glass's ε∞, which are VASP's.", "check_against_measurements": {"summary": "This method failed its check, against internal photoemission from one group on 12 channels and photoemission from seven groups on silicon. Between channels, a change in the insulator's conduction edge over the channel's valence edge was 0.68 eV off (root mean square), where 0.5 was allowed and predicting no change gives 0.70. A change of insulator was 0.69 eV off for electrons, against 0.64, and 0.87 for holes, against 0.92. Without silica, both were about twice as far off as predicting no change. Against internal photoemission, the conduction edges of insulators other than silica lay 0.5 eV too low on silicon, on average, and 0.5 eV too high on germanium. Barriers for holes were 0.7 eV too high on average, and Al₂O₃'s and HfO₂'s on silicon 0.9 to 2.3 eV too high. Nine of the alloy channels weren't compared, SiGe among them. The channel's gap, which the barrier for electrons subtracts, is unchecked, as are the density, the permittivity and the bonds.", "properties": {}}, "caveats": ["The potential feels no long-range field, and it sets where the ions near the interface end up, and so the interface's dipole. Melting eight pairs again in r²SCAN moved their mean barriers by up to 0.7 eV, and the standard errors leave that out.", "A stack has a gap if r²SCAN gives it over 0.3 eV at its one k-point. The others are averaged in, and the mean is unsound if they are the majority.", "By our own rule, a cell is partly crystallised if its cations' strongest Bragg peak is over half a perfect crystal's. Glassy ones have 0.15 to 0.4 of it, and some lie between.", "The hybrid's gaps of these glasses can miss those of real films by about 2 eV either way. Silica's is 9.9 eV against a measured 8.9 (Afanas'ev and Stesmans, 2000)."], "this_stack": {"electron_barrier_ev": null, "hole_barrier_ev": null, "r2scan_gap_at_one_k_point_ev": 0.006}, "mean_of_all_stacks": {"electron_barrier_ev": null, "hole_barrier_ev": null, "percent_with_a_gap": 10.0}, "partly_crystallised": false, "strongest_bragg_peak_of_the_cations": 0.231, "mean_atom_of_the_channel_faces": {"bonds_to_insulator_anions": 2.05, "bonds_to_insulator_cations": 0.0, "bonds_along_the_face": 0.0, "share_with_under_four_bonds": 0.0}, "largest_force_left_ev_angstrom": 0.191, "quench_ps": 13.8, "structure_from_learned_potential": {"lattice_angstrom": [[8.708, 4.354, 0.0], [-4.354, 8.708, 0.0], [0.0, 0.0, 33.281]], "sites_fractional": [["Si", 0.9937, 0.0002, 0.3899], ["Si", 0.2694, 0.0991, 0.3911], ["Si", 0.2044, 0.4037, 0.3893], ["Si", 0.5012, 0.502, 0.3906], ["Si", 0.3851, 0.798, 0.3894], ["Si", 0.6904, 0.8896, 0.4031], ["Si", 0.6368, 0.2054, 0.3952], ["Si", 0.9176, 0.3065, 0.3893], ["Si", 0.7992, 0.5989, 0.3912], ["Si", 0.0947, 0.7002, 0.3893], ["C", 0.2475, 0.2507, 0.3578], ["C", 0.3422, 0.9552, 0.3598], ["C", 0.4469, 0.6496, 0.3584], ["C", 0.5538, 0.345, 0.362], ["C", 0.6535, 0.0476, 0.3637], ["C", 0.7455, 0.7527, 0.3623], ["C", 0.8534, 0.4524, 0.3584], ["C", 0.9522, 0.1515, 0.3577], ["C", 0.0453, 0.8507, 0.358], ["C", 0.1495, 0.5513, 0.3579], ["Si", 0.0996, 0.2004, 0.3254], ["Si", 0.1961, 0.9006, 0.3262], ["Si", 0.2996, 0.5995, 0.3261], ["Si", 0.4029, 0.2971, 0.3276], ["Si", 0.5012, 0.0023, 0.3293], ["Si", 0.5995, 0.7023, 0.3278], ["Si", 0.7016, 0.3994, 0.3272], ["Si", 0.7985, 0.0981, 0.3277], ["Si", 0.894, 0.8001, 0.3276], ["Si", 0.0005, 0.5015, 0.326], ["C", 0.15, 0.05, 0.2944], ["C", 0.45, 0.15, 0.2944], ["C", 0.35, 0.45, 0.2944], ["C", 0.65, 0.55, 0.2944], ["C", 0.55, 0.85, 0.2944], ["C", 0.85, 0.95, 0.2944], ["C", 0.75, 0.25, 0.2944], ["C", 0.05, 0.35, 0.2944], ["C", 0.95, 0.65, 0.2944], ["C", 0.25, 0.75, 0.2944], ["Si", 0.0, 0.0, 0.2617], ["Si", 0.3, 0.1, 0.2617], ["Si", 0.2, 0.4, 0.2617], ["Si", 0.5, 0.5, 0.2617], ["Si", 0.4, 0.8, 0.2617], ["Si", 0.7, 0.9, 0.2617], ["Si", 0.6, 0.2, 0.2617], ["Si", 0.9, 0.3, 0.2617], ["Si", 0.8, 0.6, 0.2617], ["Si", 0.1, 0.7, 0.2617], ["C", 0.25, 0.25, 0.229], ["C", 0.35, 0.95, 0.229], ["C", 0.45, 0.65, 0.229], ["C", 0.55, 0.35, 0.229], ["C", 0.65, 0.05, 0.229], ["C", 0.75, 0.75, 0.229], ["C", 0.85, 0.45, 0.229], ["C", 0.95, 0.15, 0.229], ["C", 0.05, 0.85, 0.229], ["C", 0.15, 0.55, 0.229], ["Si", 0.1, 0.2, 0.1962], ["Si", 0.2, 0.9, 0.1962], ["Si", 0.3, 0.6, 0.1962], ["Si", 0.4, 0.3, 0.1962], ["Si", 0.5, 1.0, 0.1962], ["Si", 0.6, 0.7, 0.1962], ["Si", 0.7, 0.4, 0.1962], ["Si", 0.8, 0.1, 0.1962], ["Si", 0.9, 0.8, 0.1962], ["Si", 1.0, 0.5, 0.1962], ["C", 0.15, 0.05, 0.1635], ["C", 0.45, 0.15, 0.1635], ["C", 0.35, 0.45, 0.1635], ["C", 0.65, 0.55, 0.1635], ["C", 0.55, 0.85, 0.1635], ["C", 0.85, 0.95, 0.1635], ["C", 0.75, 0.25, 0.1635], ["C", 0.05, 0.35, 0.1635], ["C", 0.95, 0.65, 0.1635], ["C", 0.25, 0.75, 0.1635], ["Si", 0.0, 0.0, 0.1308], ["Si", 0.3, 0.1, 0.1308], ["Si", 0.2, 0.4, 0.1308], ["Si", 0.5, 0.5, 0.1308], ["Si", 0.4, 0.8, 0.1308], ["Si", 0.7, 0.9, 0.1308], ["Si", 0.6, 0.2, 0.1308], ["Si", 0.9, 0.3, 0.1308], ["Si", 0.8, 0.6, 0.1308], ["Si", 0.1, 0.7, 0.1308], ["C", 0.25, 0.25, 0.0981], ["C", 0.35, 0.95, 0.0981], ["C", 0.45, 0.65, 0.0981], ["C", 0.55, 0.35, 0.0981], ["C", 0.65, 0.05, 0.0981], ["C", 0.75, 0.75, 0.0981], ["C", 0.85, 0.45, 0.0981], ["C", 0.95, 0.15, 0.0981], ["C", 0.05, 0.85, 0.0981], ["C", 0.15, 0.55, 0.0981], ["Si", 0.0991, 0.1998, 0.0661], ["Si", 0.197, 0.8973, 0.0633], ["Si", 0.2991, 0.5991, 0.0642], ["Si", 0.402, 0.2985, 0.0658], ["Si", 0.4994, 0.9995, 0.0653], ["Si", 0.5987, 0.701, 0.0647], ["Si", 0.6995, 0.4004, 0.0658], ["Si", 0.8004, 0.1002, 0.0646], ["Si", 0.9028, 0.8009, 0.0638], ["Si", 0.0001, 0.5002, 0.0658], ["C", 0.1486, 0.0527, 0.0328], ["C", 0.4516, 0.1491, 0.0326], ["C", 0.354, 0.4472, 0.0328], ["C", 0.6506, 0.5494, 0.0331], ["C", 0.545, 0.8521, 0.0313], ["C", 0.853, 0.9504, 0.0297], ["C", 0.7485, 0.2523, 0.0332], ["C", 0.05, 0.3502, 0.0341], ["C", 0.9508, 0.6476, 0.0317], ["C", 0.2435, 0.7432, 0.0274], ["Si", 0.9986, 0.0282, 0.9967], ["Si", 0.3012, 0.1014, 0.0014], ["Si", 0.2052, 0.3841, 0.0025], ["Si", 0.5044, 0.4938, 0.0002], ["Si", 0.3967, 0.7988, 0.9968], ["Si", 0.6965, 0.9055, 0.9991], ["Si", 0.6015, 0.2001, 0.9998], ["Si", 0.8956, 0.3122, 0.0011], ["Si", 0.7996, 0.6008, 0.0003], ["Si", 0.0942, 0.6608, 0.9931], ["N", 0.4326, 0.7086, 0.6379], ["O", 0.6324, 0.2594, 0.5225], ["P", 0.1548, 0.5156, 0.746], ["O", 0.8474, 0.456, 0.9779], ["O", 0.624, 0.0444, 0.6468], ["P", 0.8733, 0.899, 0.7628], ["O", 0.2527, 0.2443, 0.9779], ["P", 0.3798, 0.9683, 0.7372], ["O", 0.3263, 0.9318, 0.608], ["N", 0.287, 0.4285, 0.7591], ["O", 0.8479, 0.6946, 0.55], ["O", 0.4654, 0.1608, 0.5852], ["O", 0.4595, 0.2491, 0.6572], ["O", 0.6987, 0.8507, 0.457], ["Hf", 0.4151, 0.9877, 0.5532], ["O", 0.7915, 0.0249, 0.7539], ["O", 0.621, 0.0099, 0.5418], ["O", 0.6406, 0.5412, 0.5375], ["N", 0.7321, 0.7454, 0.9724], ["O", 0.5155, 0.5033, 0.7181], ["P", 0.549, 0.7161, 0.6062], ["O", 0.0125, 0.6945, 0.9519], ["P", 0.5999, 0.7061, 0.9418], ["O", 0.8068, 0.1989, 0.8978], ["N", 0.9435, 0.177, 0.9734], ["O", 0.3819, 0.8113, 0.7315], ["Hf", 0.0647, 0.6978, 0.8936], ["N", 0.3357, 0.9538, 0.9718], ["P", 0.916, 0.4221, 0.7834], ["P", 0.4408, 0.4317, 0.7498], ["N", 0.0273, 0.4161, 0.7498], ["P", 0.8088, 0.685, 0.8205], ["O", 0.9643, 0.0318, 0.8602], ["O", 0.0701, 0.3132, 0.8948], ["N", 0.8621, 0.9602, 0.4207], ["P", 0.2433, 0.7006, 0.5432], ["O", 0.2859, 0.8384, 0.527], ["O", 0.2397, 0.7484, 0.4126], ["O", 0.2244, 0.9922, 0.7405], ["O", 0.5438, 0.1884, 0.9032], ["O", 0.3333, 0.1757, 0.4301], ["P", 0.4175, 0.2719, 0.6134], ["P", 0.9394, 0.6851, 0.5104], ["O", 0.2186, 0.7056, 0.5903], ["O", 0.5218, 0.8504, 0.4114], ["O", 0.2133, 0.0579, 0.9064], ["P", 0.0127, 0.4254, 0.8681], ["O", 0.2546, 0.2711, 0.6117], ["P", 0.194, 0.2417, 0.5663], ["Hf", 0.1675, 0.7839, 0.7233], ["O", 0.0611, 0.3533, 0.4127], ["N", 0.0586, 0.9554, 0.9538], ["P", 0.6646, 0.2183, 0.8789], ["O", 0.1506, 0.655, 0.7707], ["P", 0.725, 0.5276, 0.8788], ["O", 0.561, 0.8223, 0.9166], ["O", 0.5217, 0.7971, 0.5686], ["O", 0.6639, 0.3863, 0.8674], ["O", 0.7808, 0.2646, 0.4141], ["P", 0.8247, 0.941, 0.4692], ["P", 0.2946, 0.7944, 0.6269], ["P", 0.442, 0.1874, 0.4638], ["O", 0.1305, 0.5319, 0.8645], ["P", 0.7194, 0.1278, 0.5315], ["N", 0.4696, 0.6482, 0.9709], ["O", 0.9018, 0.572, 0.4842], ["O", 0.5163, 0.3337, 0.7776], ["O", 0.4792, 0.0313, 0.7669], ["O", 0.2818, 0.3304, 0.539], ["O", 0.2116, 0.093, 0.5559], ["N", 0.6812, 0.6381, 0.8466], ["O", 0.1671, 0.5812, 0.7033], ["O", 0.1454, 0.8478, 0.8515], ["Hf", 0.6498, 0.1743, 0.7752], ["N", 0.8727, 0.5724, 0.7936], ["O", 0.1325, 0.0421, 0.4135], ["O", 0.8469, 0.452, 0.5765], ["O", 0.5524, 0.3476, 0.9778], ["O", 0.2363, 0.7929, 0.92], ["O", 0.349, 0.4576, 0.4109], ["O", 0.3412, 0.5874, 0.5318], ["O", 0.472, 0.4061, 0.5962], ["O", 0.9955, 0.9352, 0.7928], ["O", 0.8018, 0.3182, 0.7751], ["O", 0.9351, 0.8362, 0.492], ["O", 0.7704, 0.8045, 0.7874], ["O", 0.6174, 0.1899, 0.7123], ["P", 0.0068, 0.9021, 0.8391], ["P", 0.5485, 0.1186, 0.6778], ["N", 0.8099, 0.0762, 0.4933], ["O", 0.665, 0.1588, 0.8352], ["O", 0.6494, 0.5491, 0.413], ["O", 0.443, 0.3378, 0.4756], ["O", 0.5728, 0.1534, 0.4387], ["P", 0.753, 0.5722, 0.5689], ["Hf", 0.0009, 0.1312, 0.9139], ["Hf", 0.4801, 0.4084, 0.5329], ["O", 0.4127, 0.083, 0.4954], ["O", 0.6513, 0.5659, 0.9206], ["O", 0.0938, 0.6689, 0.5263], ["O", 0.0475, 0.2965, 0.5675], ["N", 0.9112, 0.7729, 0.8506], ["N", 0.6842, 0.6333, 0.609], ["P", 0.8928, 0.2702, 0.5953], ["O", 0.9497, 0.6505, 0.4111], ["O", 0.9806, 0.3575, 0.8266], ["O", 0.9503, 0.8342, 0.7283], ["P", 0.2149, 0.9388, 0.9362], ["O", 0.1935, 0.8054, 0.6606], ["O", 0.4211, 0.0323, 0.6939], ["N", 0.815, 0.1671, 0.5687], ["N", 0.8898, 0.517, 0.8865], ["O", 0.1649, 0.5166, 0.9757], ["O", 0.6505, 0.0537, 0.9774]]}, "structure_after_r2scan": {"lattice_angstrom": [[8.708, 4.354, 0.0], [-4.354, 8.708, 0.0], [0.0, 0.0, 33.281]], "sites_fractional": [["Si", 0.9953, 0.0005, 0.3894], ["Si", 0.2706, 0.0982, 0.392], ["Si", 0.2043, 0.4037, 0.3899], ["Si", 0.5015, 0.5014, 0.3911], ["Si", 0.3861, 0.7979, 0.3901], ["Si", 0.6896, 0.8886, 0.4021], ["Si", 0.6385, 0.2045, 0.3946], ["Si", 0.918, 0.3064, 0.3896], ["Si", 0.7996, 0.5988, 0.3915], ["Si", 0.0954, 0.7002, 0.3897], ["C", 0.2491, 0.25, 0.359], ["C", 0.3432, 0.9551, 0.3606], ["C", 0.4472, 0.6495, 0.359], ["C", 0.5544, 0.3446, 0.3623], ["C", 0.6541, 0.0468, 0.3635], ["C", 0.7457, 0.7519, 0.3623], ["C", 0.8537, 0.4523, 0.3588], ["C", 0.9525, 0.1517, 0.3579], ["C", 0.046, 0.8502, 0.3582], ["C", 0.1499, 0.5513, 0.3584], ["Si", 0.1007, 0.2003, 0.3257], ["Si", 0.197, 0.901, 0.3265], ["Si", 0.2998, 0.5996, 0.3264], ["Si", 0.4029, 0.2972, 0.3279], ["Si", 0.5011, 0.002, 0.3292], ["Si", 0.5991, 0.7019, 0.3279], ["Si", 0.702, 0.3995, 0.3274], ["Si", 0.7993, 0.0983, 0.3275], ["Si", 0.8949, 0.7998, 0.3276], ["Si", 0.0008, 0.5015, 0.3263], ["C", 0.15, 0.05, 0.2944], ["C", 0.45, 0.15, 0.2944], ["C", 0.35, 0.45, 0.2944], ["C", 0.65, 0.55, 0.2944], ["C", 0.55, 0.85, 0.2944], ["C", 0.85, 0.95, 0.2944], ["C", 0.75, 0.25, 0.2944], ["C", 0.05, 0.35, 0.2944], ["C", 0.95, 0.65, 0.2944], ["C", 0.25, 0.75, 0.2944], ["Si", 0.0, 0.0, 0.2617], ["Si", 0.3, 0.1, 0.2617], ["Si", 0.2, 0.4, 0.2617], ["Si", 0.5, 0.5, 0.2617], ["Si", 0.4, 0.8, 0.2617], ["Si", 0.7, 0.9, 0.2617], ["Si", 0.6, 0.2, 0.2617], ["Si", 0.9, 0.3, 0.2617], ["Si", 0.8, 0.6, 0.2617], ["Si", 0.1, 0.7, 0.2617], ["C", 0.25, 0.25, 0.229], ["C", 0.35, 0.95, 0.229], ["C", 0.45, 0.65, 0.229], ["C", 0.55, 0.35, 0.229], ["C", 0.65, 0.05, 0.229], ["C", 0.75, 0.75, 0.229], ["C", 0.85, 0.45, 0.229], ["C", 0.95, 0.15, 0.229], ["C", 0.05, 0.85, 0.229], ["C", 0.15, 0.55, 0.229], ["Si", 0.1, 0.2, 0.1962], ["Si", 0.2, 0.9, 0.1962], ["Si", 0.3, 0.6, 0.1962], ["Si", 0.4, 0.3, 0.1962], ["Si", 0.5, 1.0, 0.1962], ["Si", 0.6, 0.7, 0.1962], ["Si", 0.7, 0.4, 0.1962], ["Si", 0.8, 0.1, 0.1962], ["Si", 0.9, 0.8, 0.1962], ["Si", 1.0, 0.5, 0.1962], ["C", 0.15, 0.05, 0.1635], ["C", 0.45, 0.15, 0.1635], ["C", 0.35, 0.45, 0.1635], ["C", 0.65, 0.55, 0.1635], ["C", 0.55, 0.85, 0.1635], ["C", 0.85, 0.95, 0.1635], ["C", 0.75, 0.25, 0.1635], ["C", 0.05, 0.35, 0.1635], ["C", 0.95, 0.65, 0.1635], ["C", 0.25, 0.75, 0.1635], ["Si", 0.0, 0.0, 0.1308], ["Si", 0.3, 0.1, 0.1308], ["Si", 0.2, 0.4, 0.1308], ["Si", 0.5, 0.5, 0.1308], ["Si", 0.4, 0.8, 0.1308], ["Si", 0.7, 0.9, 0.1308], ["Si", 0.6, 0.2, 0.1308], ["Si", 0.9, 0.3, 0.1308], ["Si", 0.8, 0.6, 0.1308], ["Si", 0.1, 0.7, 0.1308], ["C", 0.25, 0.25, 0.0981], ["C", 0.35, 0.95, 0.0981], ["C", 0.45, 0.65, 0.0981], ["C", 0.55, 0.35, 0.0981], ["C", 0.65, 0.05, 0.0981], ["C", 0.75, 0.75, 0.0981], ["C", 0.85, 0.45, 0.0981], ["C", 0.95, 0.15, 0.0981], ["C", 0.05, 0.85, 0.0981], ["C", 0.15, 0.55, 0.0981], ["Si", 0.0992, 0.1994, 0.0664], ["Si", 0.198, 0.897, 0.0638], ["Si", 0.2993, 0.599, 0.0644], ["Si", 0.4022, 0.2989, 0.066], ["Si", 0.4999, 0.9991, 0.0655], ["Si", 0.5992, 0.7005, 0.065], ["Si", 0.6998, 0.4003, 0.066], ["Si", 0.801, 0.0997, 0.0648], ["Si", 0.903, 0.8002, 0.0643], ["Si", 0.0, 0.4999, 0.066], ["C", 0.1496, 0.0521, 0.0337], ["C", 0.4525, 0.1494, 0.0335], ["C", 0.3544, 0.4475, 0.0333], ["C", 0.6507, 0.5488, 0.0335], ["C", 0.5465, 0.8516, 0.032], ["C", 0.8544, 0.9492, 0.0304], ["C", 0.7489, 0.2517, 0.0338], ["C", 0.0508, 0.3498, 0.0346], ["C", 0.9515, 0.6479, 0.0322], ["C", 0.2444, 0.7435, 0.028], ["Si", 0.0007, 0.0251, 0.9982], ["Si", 0.3022, 0.1025, 0.0028], ["Si", 0.2056, 0.3853, 0.0034], ["Si", 0.5049, 0.4934, 0.0009], ["Si", 0.3991, 0.7982, 0.9979], ["Si", 0.698, 0.9048, 0.0], ["Si", 0.6019, 0.1998, 0.0008], ["Si", 0.8965, 0.3111, 0.002], ["Si", 0.8002, 0.5998, 0.0014], ["Si", 0.0959, 0.6624, 0.9946], ["N", 0.4512, 0.6951, 0.6368], ["O", 0.6488, 0.263, 0.5248], ["P", 0.1969, 0.5301, 0.7554], ["O", 0.8487, 0.4549, 0.9791], ["O", 0.6477, 0.0589, 0.6544], ["P", 0.8939, 0.8973, 0.7618], ["O", 0.2524, 0.2447, 0.9793], ["P", 0.4001, 0.982, 0.7375], ["O", 0.3469, 0.9245, 0.6096], ["N", 0.3275, 0.4546, 0.7749], ["O", 0.8716, 0.6968, 0.5508], ["O", 0.4868, 0.1528, 0.5912], ["O", 0.4896, 0.2736, 0.6583], ["O", 0.7024, 0.8488, 0.459], ["Hf", 0.4374, 0.9896, 0.5553], ["O", 0.8047, 0.0179, 0.7525], ["O", 0.6442, 0.0161, 0.5455], ["O", 0.6629, 0.5476, 0.5349], ["N", 0.7338, 0.7446, 0.9734], ["O", 0.5567, 0.545, 0.7368], ["P", 0.5695, 0.7099, 0.6059], ["O", 0.0192, 0.6992, 0.9526], ["P", 0.603, 0.7057, 0.9425], ["O", 0.8169, 0.2024, 0.9002], ["N", 0.9444, 0.1737, 0.975], ["O", 0.4101, 0.828, 0.7273], ["Hf", 0.0772, 0.7025, 0.8953], ["N", 0.3396, 0.9552, 0.9735], ["P", 0.9465, 0.4109, 0.7882], ["P", 0.4814, 0.4562, 0.7642], ["N", 0.0715, 0.4259, 0.7591], ["P", 0.826, 0.6818, 0.8198], ["O", 0.9688, 0.0276, 0.8626], ["O", 0.0793, 0.318, 0.9018], ["N", 0.8629, 0.9587, 0.4203], ["P", 0.2623, 0.7045, 0.5421], ["O", 0.3077, 0.8441, 0.5285], ["O", 0.2405, 0.7484, 0.4134], ["O", 0.2449, 0.9949, 0.7444], ["O", 0.5544, 0.1874, 0.9021], ["O", 0.3322, 0.1649, 0.4337], ["P", 0.4457, 0.279, 0.6138], ["P", 0.9581, 0.6891, 0.5095], ["O", 0.236, 0.701, 0.5894], ["O", 0.5231, 0.8492, 0.4129], ["O", 0.2213, 0.0606, 0.908], ["P", 0.0266, 0.4268, 0.8733], ["O", 0.2823, 0.2849, 0.6132], ["P", 0.2195, 0.2481, 0.5687], ["Hf", 0.1979, 0.7879, 0.723], ["O", 0.0608, 0.3534, 0.4133], ["N", 0.0648, 0.9562, 0.9546], ["P", 0.678, 0.218, 0.8792], ["O", 0.1737, 0.6756, 0.7749], ["P", 0.7371, 0.5271, 0.8797], ["O", 0.5641, 0.8221, 0.9175], ["O", 0.5464, 0.7993, 0.5698], ["O", 0.6779, 0.386, 0.8677], ["O", 0.7814, 0.2633, 0.4146], ["P", 0.8292, 0.9386, 0.4679], ["P", 0.3139, 0.7843, 0.626], ["P", 0.4492, 0.1835, 0.4639], ["O", 0.1445, 0.5325, 0.8689], ["P", 0.738, 0.1318, 0.531], ["N", 0.4727, 0.6475, 0.9715], ["O", 0.9199, 0.57, 0.486], ["O", 0.5551, 0.3421, 0.7864], ["O", 0.5013, 0.0372, 0.7683], ["O", 0.3055, 0.3311, 0.5399], ["O", 0.2296, 0.0979, 0.561], ["N", 0.6963, 0.6362, 0.8458], ["O", 0.2174, 0.578, 0.7113], ["O", 0.1581, 0.8543, 0.8525], ["Hf", 0.674, 0.1732, 0.7764], ["N", 0.8813, 0.556, 0.7958], ["O", 0.132, 0.0424, 0.414], ["O", 0.8678, 0.4519, 0.5724], ["O", 0.5529, 0.3467, 0.979], ["O", 0.2458, 0.7951, 0.9214], ["O", 0.3499, 0.4554, 0.4119], ["O", 0.3597, 0.5913, 0.5304], ["O", 0.5027, 0.4049, 0.5927], ["O", 0.0064, 0.9427, 0.7939], ["O", 0.8454, 0.3005, 0.7756], ["O", 0.9452, 0.8384, 0.4914], ["O", 0.7939, 0.7946, 0.7851], ["O", 0.6304, 0.2167, 0.7165], ["P", 0.0187, 0.904, 0.8397], ["P", 0.5659, 0.143, 0.6814], ["N", 0.8193, 0.0762, 0.4921], ["O", 0.6882, 0.1552, 0.8362], ["O", 0.6497, 0.5491, 0.4139], ["O", 0.4569, 0.3355, 0.4748], ["O", 0.5759, 0.1467, 0.4382], ["P", 0.7722, 0.5761, 0.5666], ["Hf", 0.0087, 0.1309, 0.9155], ["Hf", 0.499, 0.4154, 0.5296], ["O", 0.4306, 0.0884, 0.4989], ["O", 0.6571, 0.5679, 0.9199], ["O", 0.1133, 0.6791, 0.5248], ["O", 0.0747, 0.3122, 0.5704], ["N", 0.927, 0.7692, 0.8494], ["N", 0.7058, 0.6269, 0.608], ["P", 0.9148, 0.29, 0.5898], ["O", 0.9496, 0.6516, 0.4119], ["O", 0.9992, 0.3523, 0.8322], ["O", 0.9789, 0.836, 0.7286], ["P", 0.2229, 0.941, 0.9375], ["O", 0.2135, 0.7899, 0.6604], ["O", 0.4299, 0.0673, 0.697], ["N", 0.8537, 0.1724, 0.5636], ["N", 0.9003, 0.5186, 0.889], ["O", 0.1652, 0.5181, 0.977], ["O", 0.6511, 0.0533, 0.979]]}, "definitions": "The barrier for holes is the channel's valence edge less the insulator's, and that for electrons is the insulator's conduction edge less the channel's. By our own rule, the glass's valence edge passes over one filled level for every 20 anions, which in oxides usually puts it 0.2 to 0.7 eV under the highest, and with nitrogen can put it further. Its conduction edge passes over up to as many empty levels that are spread over fewer than ten atoms.", "notes_on_the_results": {"why_null": "Most of this design's stacks have no gap, so charge can cross their interfaces and pin the line-up. The mean barriers are left null, as are those of each stack with no gap."}, "run_times": ["r²SCAN and HSE06 on the channel's crystal in our DFT code (8 atoms): 9 s on 16 vCPUs (AMD EPYC).", "melt, quench and vibrations of the glass with PET-MAD, 6 runs (111 atoms): 1,717 to 2,786 s each on 4 vCPUs (AMD EPYC).", "r²SCAN relaxation of the glass in our DFT code, 4 runs (111 atoms): 376 to 580 s each on 16 vCPUs (AMD EPYC).", "levels of the glass in our DFT code, once with HSE06 and twice with dielectric-dependent PBE0, 4 runs (111 atoms): 298 to 375 s each on 16 vCPUs (AMD EPYC, Intel Xeon).", "r²SCAN relaxation of the glass in our DFT code, with no result, 2 runs: 558 to 807 s each on 16 vCPUs (AMD EPYC).", "melt and quench of the insulator on the channel with PET-MAD, 10 runs (244 atoms): 829 to 1,654 s each on 16 vCPUs (AMD EPYC, Intel Xeon).", "r²SCAN relaxation of the stack in our DFT code, 10 runs (244 atoms): 167 to 463 s each on 16 vCPUs (AMD EPYC, Intel Xeon)."]}